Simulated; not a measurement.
{"formula": "SrIrGe", "space_group": "P4/nmm", "property": "orbital make-up of the electronic states", "method": {"name": "r²SCAN+rVV10, with Löwdin's projections of the states", "program": "our DFT code", "known_error": "In our tests on 61 crystals, our DFT code and VASP agreed within 0.05 eV on a centre and 1 point on a share nine times in ten, but another choice of orbitals often changes a share by 10 to 60% of itself, and typically moves a centre by 0.1 eV, or by 0.3 for an early metal's d and 0.7 for a metal's p."}, "notes": ["Our DFT code projects the states on free atoms' orbitals, made orthogonal by Löwdin's method, and our own script averages over energy, so counts and shares are approximate.", "A shell's centre is the mean energy of the middle 80% of its filled states, over all its element's atoms, and its marks are the means around their 10% and 90% points. Its count includes its share of the bonds, so a formally empty shell has one too.", "Energies are from the Fermi level, and states are counted down to −12 eV, or −17 for Ge 4s and Ge 4p. A shell may have gaps between its marks, so its centre is a mean and needn't be a level. Weight in a distant band can pull a mark far out, and the centre too.", "Densities of states are of both spins, and are converged to about 5%, except beside narrow peaks and in dips. Those at the Fermi level are averaged over about 0.1 eV, so beside a steep edge they take in its tail.", "The rest of the states lies in shells that aren't named, such as most elements' outer s, or in no orbital, as between the atoms. Most metals' empty p shells aren't projected on, so their neighbours' counts and shares take in part of that weight.", "The empty d shell of Sr is projected on for the shares, and not for the counts.", "The d shell of Sr is wide enough to take in part of the neighbours' states, so its weight at the Fermi level can be too high.", "These states are calculated without spin–orbit coupling, which would split Ir 5d."], "caution": "The crystal's structure or ground state is in some doubt; see the notes after the results.", "structure": {"origin_choice": 2, "cell": {"a": 4.167, "c": 8.274}, "sites": [["Sr", "2c", 0.25, 0.25, 0.3107], ["Ir", "2a", 0.75, 0.25, 0], ["Ge", "2c", 0.25, 0.25, 0.8377]], "relaxed_in": "r²SCAN+rVV10", "starting_structure": "a calculated one from the Alexandria database"}, "values": {"filled_shells": {"Ir 5d": {"electrons_per_atom": 8.2, "centre_eV": -3.11, "lower_mark_eV": -5.5, "upper_mark_eV": -1.3}, "Ge 4s": {"electrons_per_atom": 1.6, "centre_eV": -9.06, "lower_mark_eV": -10.6, "upper_mark_eV": -2.9}, "Ge 4p": {"electrons_per_atom": 3.2, "centre_eV": -3.48, "lower_mark_eV": -5.7, "upper_mark_eV": -1.0}}, "states_at_the_fermi_level_per_eV_per_atom": 0.4, "mean_states_per_eV_per_atom_in_ranges_from_the_fermi_level": {"−1.5 to 0 eV": 0.44, "−0.3 to 0 eV": 0.36, "0 to 0.3 eV": 0.42, "0 to 1.5 eV": 0.56}, "shares_at_the_fermi_level_percent": {"Sr 4d": 41, "Ir 5d": 24, "Ge 4p": 19, "Ge 4s": 3, "the rest": 14}, "states_at_the_fermi_level_per_eV_per_atom_of_its_element": {"Sr 4d": 0.48, "Ir 5d": 0.28, "Ge 4s": 0.04, "Ge 4p": 0.22}}, "ground_state": {"method": "r²SCAN+rVV10", "program": "our DFT code", "energy_above_hull_meV_per_atom": null, "magnetic_order": "antiferromagnetic"}, "notes_on_the_results": {"notes": ["Within 1.5 eV of the Fermi level the density of states, per eV and atom and averaged over about 0.1 eV, is highest (1.10) at the lower end of that range. Within 1.5 eV of the Fermi level it is lowest (0.23) at −0.70 eV.", "The remaining notes are on the crystal's structure and ground state.", "The spin density's absolute value adds up to 0.24 μB per formula unit, and the moments within atomic spheres, without their signs, to 0.03. Before it's relaxed, this state lies 2.1 meV per atom below the one without spin, and 2.0 on a finer k-mesh. Another pattern of the spins is too close in energy to rank, so the pattern is in doubt, and with it the bands near the Fermi level. DFT often gives a metal weak moments that the real one lacks, so this one's may not be real.", "A further run with spin–orbit coupling ended with markedly other moments than the ground state's, which may or may not be the coupling's doing.", "The energy above the hull has no value, since the competing phases weren't searched for spins that no one atom holds, which could lower them too. The crystal's state without spin lies at least 17 meV per atom above the hull, by our list of measured and predicted phases in the same method, and perhaps much more."]}, "run_times": {"this_property": ["Our DFT code, r²SCAN+rVV10 single point with density of states, 2 runs (12 atoms, 243 k-points, 1,024-point k-mesh for the density of states, spin-polarised): 8.1 to 18 min each on 4 vCPUs (Intel Xeon).", "Of these, the runs added for the analysis of the shells (methods run: r²SCAN+rVV10) used 73 vCPU-minutes.", "Of these, the runs added for the analysis of the Fermi level (methods run: r²SCAN+rVV10) used 32 vCPU-minutes.", "A calculation may also rest on runs that weren't added for it."]}}